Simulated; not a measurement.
{"fragment": "CH3CH2CH2CH2", "formula": "C4H9", "face": "RuAl(110)", "about": "Part of a network of reactions for the thermal atomic layer deposition of RuAl on itself. The slab was cut from the crystal at rev-vdW-DF2's lattice (a = 2.993 Å), and is 6.3 Å thick, with its lowest 50% of atoms held and Al and Ru outermost. In rev-vdW-DF2 its surface energy is 42% above that of the lowest face that was tried, (100), at chemical potentials midway between those of the film's equilibria with its two neighbouring solids. In rev-vdW-DF2's tests of this slab with Cl, CO and an adatom, a finer k-mesh than the energies' moved an energy of adsorption by up to 0.007 eV (0.4%), a wider cell (where the site was the same) by 0.01 eV (0.6%), and more held layers by 0.05 eV (2.7%), where the percentages are of those energies' mean size. The clean slab has no moment in rev-vdW-DF2, but r²SCAN+rVV10 has a magnetic state that is 1 meV an atom lower, which isn't used.", "method": "Plane-wave PAW DFT. rev-vdW-DF2 made the structures and vibrations, from starts that learned potentials proposed, and r²SCAN+rVV10, optB88-vdW and RPBE are single points on those structures. optB88-vdW is close kin to rev-vdW-DF2, so their agreement shows little, and RPBE has no dispersion, so it binds large fragments too weakly. A star marks what is adsorbed. Each fragment is alone in its cell on a clean face, where a film that grows is crowded and rough. Energies are electronic, with no zero-point energy unless they say so. The slab is Al32Ru32, with its lowest 32 atoms held, in a cell of 1.01 nm² by 25 Å, with a dipole correction. Its k-mesh is 2×2 shifted for structures and 3×3 for energies, which are extrapolated from a Gaussian smearing of 0.2 eV. Each energy had a search for lower electronic states. rev-vdW-DF2's also tested for a magnet, and the other methods have spin only where it found one. Free molecules and solids were relaxed in rev-vdW-DF2 too, in cells and meshes of their own, and each method has one cutoff for them and the slab. Atoms count as bonded within 1.22 times the sum of their covalent radii plus 0.1 Å, and hollows of different stacking aren't told apart. Wavenumbers are with the slab held still, so by the reduced mass the stretch of a bond to one of its atoms is too low, by up to about half where that atom is much the lighter.", "search": "The learned potential PET-MAD relaxed 112 starts, which were made by docking it at random sites. It then tried 64 changes to the lowest. Another learned potential relaxed 144 more starts. DFT relaxed 5 of the proposed structures.", "known_errors": ["Against 9 binding energies of H, O and small molecules on Ru, Rh and Ir, derived from measurements, the mean absolute error was 0.33 eV (29% of the mean size) in rev-vdW-DF2, 0.49 (43%) in r²SCAN+rVV10, 0.33 (29%) in optB88-vdW and 0.29 (25%) in RPBE. In rev-vdW-DF2, all of them were too strong. RPBE's error is mostly that of NH₃ and two alkanes, which it binds too weakly or not at all. In rev-vdW-DF2, 7 differences between them of over 0.2 eV (0.61 on average) were 25% off, and 100% had the right sign. So rev-vdW-DF2 missed our pass mark (0.2 eV and 25%, with differences under 50% off and 85% right in sign). Trends between faces are barely tested. No measured case had a halogen, a precursor or a large ligand, or was on Mo or a compound.", "A random 75 early fragments were searched again, about three times as hard and from another seed. In rev-vdW-DF2 that found a state over 0.1 eV lower (3% of a mean formation energy) in 6 of them, by at most 0.8 eV. The larger ones among them had had about 50 to 65 starts on PET-MAD, where later ones have 112."], "first_starts_that_became_something_else_on_PET-MAD": {"CH3CH2CHCH2* + H*": 1}, "formation_energy_eV": {"reaction": "4 CH4(g) → CH3CH2CH2CH2* + 3.5 H2(g)", "rev-vdW-DF2": 1.82, "r²SCAN+rVV10": 1.92, "optB88-vdW": 1.92, "RPBE": 3.27, "range": "1.45 eV, 65% of their mean size (0.10 eV without RPBE)", "signs": "agree"}, "in_rev-vdW-DF2": {"bonded": "C to 1 Al and 2 Ru; H to 1 Ru (×2); C to 1 Ru", "bonds_to_the_slab_Å": {"C1–Ru(s)": [2.22, 2.36], "C1–Al(s)": [2.41], "H3–Ru(s)": [1.95], "C4–Ru(s)": [2.35], "H6–Ru(s)": [1.79]}, "own_bonds_Å": {"C1–H3": 1.16, "C1–C4": 1.5, "C4–H6": 1.23, "C4–C7": 1.53, "C7–C10": 1.52}, "bader_charge_e": -0.36, "bader_charges_e": {"C1": -0.39, "C4": -0.03, "C7": 0.06, "C10": 0.02}, "work_function_eV": {"clean": 4.91, "with_it": 4.15}, "d_band_centre_of_the_bonded_atoms_when_clean_eV": -0.83, "largest_move_of_a_slab_atom_Å": 0.21, "wavenumbers_cm-1": "20 46 112 129 183 245 293 327 414 473 659 717 804 855 979 1029 1044 1061 1120 1166 1192 1230 1267 1317 1339 1363 1420 1441 1444 1650 1740 2309 2878 2901 2919 2944 2958 2980 3015", "poses_and_their_eV_above_it_on_the_structures_mesh": [["C to 1 Al and 2 Ru; H to 1 Ru (×2); C to 1 Ru", 0.0], ["C to 1 Al and 2 Ru; H to 1 Ru", 0.24]], "structure_Å": "C1 0.00 0.00 1.76; H2 -0.80 0.65 2.16; H3 0.99 0.58 1.94; C4 -0.01 -1.31 2.49; H5 0.98 -1.56 2.91; H6 -0.14 -2.30 1.77; C7 -1.13 -1.50 3.51; H8 -0.88 -0.91 4.41; H9 -2.06 -1.07 3.10; C10 -1.36 -2.96 3.88; H11 -2.14 -3.07 4.64; H12 -0.44 -3.43 4.27; H13 -1.68 -3.54 2.99; Al(s) -1.26 0.92 -0.07; Ru(s) 1.40 0.82 0.05; Ru(s) -0.35 -1.52 0.18"}, "run_times": ["a search for a fragment's poses with the learned potential PET-MAD (77 atoms): 311 s on 16 vCPUs (Intel Xeon).", "relaxations with a learned potential, and not DFT (77 atoms): 28 s on one shared H100.", "rev-vdW-DF2 relaxation of a slab, 6 runs (64 to 77 atoms): 22 to 218 s each on 16 vCPUs (AMD EPYC, Intel Xeon).", "rev-vdW-DF2 single point on a slab, with a search for lower electronic states, 3 runs (64 to 77 atoms): 15 to 615 s each on 16 vCPUs (AMD EPYC, Intel Xeon).", "r²SCAN+rVV10 single point on a slab, with a search for lower electronic states, 2 runs (64 to 77 atoms): 153 to 202 s each on 16 vCPUs (Intel Xeon).", "optB88-vdW single point on a slab, with a search for lower electronic states, 2 runs (64 to 77 atoms): 28 to 29 s each on 16 vCPUs (AMD EPYC).", "RPBE single point on a slab, with a search for lower electronic states, 2 runs (64 to 77 atoms): 24 to 35 s each on 16 vCPUs (AMD EPYC).", "rev-vdW-DF2 force constants of an adsorbate by finite differences in the DFT code, 3 runs (77 atoms): 300 to 577 s each on 16 vCPUs (Intel Xeon)."]}